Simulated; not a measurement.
{"formula": "CuAl2(P2O7)2", "space_group": "P2_1/c", "property": "relaxed structure and formation energy", "method": {"name": "r²SCAN", "program": "dft", "known_error": "On oxides and halides in our tests, it missed measured formation enthalpies by 0.07 eV per atom and volumes by 1% on average. Its competing phases and elements may have used any of our builds. Put on one zero, their energies agreed within 0.13 meV per atom in nine of ten, but about one magnetic run in fifty ended in another state."}, "notes": ["A learned potential took the relaxation's first steps, and DFT finished it. No distortion of lower symmetry was looked for, except any that an order of spins or orbitals brings, so the crystal may be unstable against one.", "The hull is built from a list of measured and predicted phases of these elements, in the same method. Most of those were relaxed by a learned potential and then loosely by DFT, which in a few left the potential's cell as it was.", "In our tests the cohesive energies of 22 transition metals missed by 0.4 eV per atom on average, and a compound carries its elements' errors in proportion.", "A label such as P1 counts that element's sites, in the structure's order.", "The formation energy is relative to fcc Cu, fcc Al, black P (measured enthalpies usually start from red P or else from white P, which lies higher) and O₂ molecules.", "Our list of phases has no other structure of this formula, so none was compared.", "r²SCAN can choose the wrong magnetic order, or give one to a crystal that really has none."], "caution": "Some of these results are doubtful; see the notes after them.", "values": {"formation_energy_eV_per_atom": -2.503, "energy_above_hull_meV_per_atom": 0, "cohesive_energy_eV_per_atom": 5.57, "band_gap_eV": 1.96, "gap_is_direct": false, "least_direct_gap_eV": 1.99, "density_g_per_cm3": 3.1, "volume_Å3_per_atom": 11.86, "magnetic_order": "antiferromagnetic", "kind_of_order_is_decided_in_this_method": false, "net_moment_μB_per_formula_unit": 0.0, "dimensions_of_bonding": 3, "is_polar": false, "nearest_neighbours_Å": {"P–O": 1.48, "Al–O": 1.83, "Cu–O": 1.92}, "neighbours": {"Cu": "4 O (2 at 1.92 and 2 at 1.93 Å) [CuO₄ square, angles 81 to 99°]", "Al": "6 O at 1.83 to 2.00 Å [AlO₆ octahedron, angles 79 to 97°]", "P1 and P2": "4 O at 1.48 to 1.60 Å", "O1, O3, O6 and O7": "1 P at 1.48 to 1.50 Å and 1 Al at 1.83 to 1.87 Å (P–O–Al 144 to 165°)", "O2 and O4": "1 P at 1.56 Å, 1 Cu at 1.92 to 1.93 Å and 1 Al at 1.95 to 2.00 Å", "O5": "2 P at 1.60 Å (132° apart)"}, "shortest_distances_of_other_pairs_Å": {"Cu–Al": 2.99}, "lowest_mixture_of_other_formulas": [{"formula": "AlPO4", "space_group": "P3_221", "share_of_atoms": 0.429, "formation_energy_eV_per_atom": -2.86, "structure_is_from": "the Materials Project"}, {"formula": "AlP3O9", "space_group": "P2_1/c", "share_of_atoms": 0.309, "formation_energy_eV_per_atom": -2.554, "structure_is_from": "the Materials Project"}, {"formula": "Cu2P2O7", "space_group": "C2/c", "share_of_atoms": 0.262, "formation_energy_eV_per_atom": -1.811, "structure_is_from": "the Materials Project"}], "energy_above_that_mixture_meV_per_atom": -13}, "structure": {"cell": {"a": 6.463, "b": 5.049, "c": 16.334, "beta": 110.79}, "sites": [["Cu", "2a", 0, 0, 0], ["Al", "4e", 0.2106, 0.2459, 0.8824], ["P", "4e", 0.1144, 0.2477, 0.671], ["P", "4e", 0.4584, 0.2258, 0.5943], ["O", "4e", 0.0212, 0.5252, 0.8826], ["O", "4e", 0.0358, 0.5152, 0.6218], ["O", "4e", 0.1288, 0.2315, 0.2634], ["O", "4e", 0.2582, 0.2093, 0.0097], ["O", "4e", 0.3615, 0.2228, 0.6719], ["O", "4e", 0.3694, 0.5629, 0.3849], ["O", "4e", 0.46, 0.0501, 0.41]], "relaxed_in": "r²SCAN", "before_relaxation": {"source": "a guess, made by putting other elements into another crystal's structure, and relaxing or resizing it with learned potentials", "space_group": "P2_1/c", "cell": {"a": 6.511, "b": 5.091, "c": 16.466, "beta": 110.64}, "sites": [["Cu", "2a", 0, 0, 0], ["Al", "4e", 0.2132, 0.2476, 0.8819], ["P", "4e", 0.1137, 0.244, 0.6707], ["P", "4e", 0.4541, 0.233, 0.5918], ["O", "4e", 0.0152, 0.5145, 0.8796], ["O", "4e", 0.0247, 0.5044, 0.621], ["O", "4e", 0.1365, 0.2356, 0.2638], ["O", "4e", 0.2523, 0.2178, 0.0075], ["O", "4e", 0.3572, 0.229, 0.6689], ["O", "4e", 0.3863, 0.5459, 0.3894], ["O", "4e", 0.4528, 0.0356, 0.4091]]}}, "notes_on_the_results": {"notes": ["The lowest orders that were compared lie within 1 meV per magnetic atom of each other, so in this method the crystal would order only below about 10 K, if at all, unless other pairs of spins couple more strongly.", "Through its 4 O, Cu shares edges with 2 Al, and corners with 4 P. Through its 6 O, Al shares an edge with 1 Cu, and corners with 6 P. Through its 4 O, each P shares corners with 1 Cu, 3 Al and 1 P (P–O–P 132°).", "The relaxed crystal is itself among the listed phases, one built by analogy with a form of CuFe₂P₄O₁₄.", "The magnetic order is undecided, since the lowest states are too close to rank with confidence.", "The gap depends on the order: in r²SCAN and on the same k-points, another state, with a net moment of 1.0 μB per formula unit, has a gap that is 0.11 eV narrower.", "The band gap is indirect, from Γ to the zone-boundary point k = (0.5, 0, −0.5). The least direct gap lies at a point near k = (0.22, 0.13, −0.22). Here k is in the reciprocal axes of the conventional cell.", "Without a U, the gap in r²SCAN of a compound with moments on an open d shell can be several times too narrow."]}, "run_times": {"relaxation_and_ground_state": ["The learned potential PET-MAD, first guess at the structure, which DFT may not use (42 atoms): 16 s on 4 vCPUs (AMD EPYC).", "r²SCAN single point, 15 runs (spin-polarised): from 9 s (42 atoms, 12 k-points, light settings) to 38 s (42 atoms, 80 k-points) on 16 vCPUs (AMD EPYC), summing to 3.9 min.", "r²SCAN single point (42 atoms, 12 k-points, light settings): 12 s on 4 vCPUs (AMD EPYC).", "r²SCAN relaxation (42 atoms, 24 k-points, spin-polarised, 6 steps): 36 s on 16 vCPUs (AMD EPYC).", "r²SCAN single point with band energies, 2 runs (42 atoms, 80 k-points, spin-polarised): 59 s (bands at 60 k-points) and 63 s (bands at 82 k-points) on 16 vCPUs (AMD EPYC).", "Together these used 1.8 vCPU-hours."]}}